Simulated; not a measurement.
{"formula": "Ba3(BO3)P", "space_group": "P6_3/mmc", "property": "point defect", "of": {"defect": "N on O's site"}, "method": {"name": "HSE06 supercell at one k-point, with the atoms held where r²SCAN left them after a search in PBEsol, and corrected for its size", "program": "VASP 6.6.1, with our DFT code for the band gap and the permittivities, and pydefect 0.10.1 for the correction", "known_error": "Only two deep acceptors' levels were checked, which were 0.06 and 0.13 eV deeper than measured; it binds localised holes less deeply than our study in r²SCAN, by up to 2 eV in the widest gaps."}, "notes": ["Charges from +1 to −1 were calculated, in a supercell of 48 atoms whose images lie 9.6 Å apart. There, at one mean-value k-point, away from Γ, VASP relaxed eight defect structures with PBEsol, and then, with r²SCAN, the best at each charge that the defect held. A relaxation stops, often at its first step in the second functional, once it is predicted to gain under 4 meV more in the first or 8 meV in the second, and that gain is counted. One that runs out of steps may have up to 50 meV left. The size correction (after Kumagai and Oba) uses a static permittivity of 14.5 to 15.4 by axis.", "Only the nearest neighbours are listed, so longer bonds may be left out.", "The remaining notes are on the crystal's structure and ground state.", "The gap in r²SCAN is typically 20 to 30% too narrow, by our tests."], "caution": "Some of these results are doubtful; see the notes after them.", "structure": {"cell": {"a": 5.515, "c": 13.615}, "sites": [["Ba", "2b", 0, 0, 0.25], ["Ba", "4f", "1/3", "2/3", 0.5989], ["B", "2c", "1/3", "2/3", 0.25], ["P", "2a", 0, 0, 0], ["O", "6h", 0.4785, 0.957, 0.25]], "relaxed_in": "r²SCAN", "starting_structure": "a measured one from the Crystallography Open Database"}, "values": {"host_band_gap_eV": 2.27, "stable_charges": [0, -1], "further_charges_may_be_stable": true, "transition_levels": [{"charges": "0/-1", "above_valence_band_eV": null, "below_conduction_band_eV": null}]}, "ground_state": {"method": "r²SCAN", "program": "our DFT code", "energy_above_hull_meV_per_atom": 0, "magnetic_order": "none"}, "notes_on_the_results": {"notes": ["VASP then ran HSE06 on three of the defect's structures and on the perfect cell, with the atoms held. Those are the states that were stable in r²SCAN or might become so, and the hybrid hasn't tested any other charge. The valence-band top is the perfect cell's highest level, moved by r²SCAN's step from its k-point to the true top, and the gap of 2.3 eV is HSE06's by our DFT code.", "As the Fermi level rises through the gap, the defect's charge goes from 0 to −1. (0/−1) isn't settled: at a charge of 0, the study in r²SCAN, with self-interaction taken out, traps its hole, and the hybrid binds it less than that study does, and by under 0.6 eV if at all, on a structure from that study. It isn't known whether the defect can turn positive.", "Counting from the valence-band top, the study from r²SCAN's energies, in the same gap, has (0/−1) at 0.61 eV. That study's energy at a charge of 0 isn't plain r²SCAN's, whose self-interaction tends to spread a carrier. The trapped hole's energy is taken from its orbital, as calculated in the same structure without that carrier.", "At a charge of −1, it has 1 B at 1.41 Å, where O had 1 B at 1.39 Å.", "With self-interaction taken out, the study in r²SCAN traps a hole 0.61 eV from the valence-band top, at a charge of 0. Methods can differ by half an eV or more on such a carrier, even on one structure.", "These further numbers aren't settled. A state at a charge of 0 isn't counted, since a carrier is bound less than in r²SCAN with its self-interaction taken out. If it is counted, then by HSE06's own states, at 0 and −1, (0/−1) lies 0.25 eV above the valence-band top.", "No starting structure put a second hole into the first one's distortion, so a state with two may lie lower than any here, which would deepen its level or add one."]}, "run_times": {"this_property": ["Our DFT code, r²SCAN single point (16 atoms, 32 k-points): 7 s on 4 vCPUs (AMD EPYC).", "Our DFT code, HSE06 single point with band energies (16 atoms, 32 k-points, bands at 1 k-point): 40 s on 16 vCPUs (AMD EPYC).", "Our DFT code, r²SCAN single point with band energies (16 atoms, 81 k-points, bands at 4 k-points): 11 s on 4 vCPUs (AMD EPYC).", "Our DFT code, r²SCAN DFPT Γ-point phonons, permittivity and Born charges with their ground state (16 atoms, 50 k-points, further k-points of its own for the field's response): 51 s on 16 vCPUs (AMD EPYC).", "pydefect, finite-size charge corrections, 16 runs: 2 to 5 s each on 4 vCPUs, summing to 50 s.", "Its runs, timed or not, include those on the perfect crystal, and the semilocal search for the defect's structures."]}}